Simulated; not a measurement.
{"material": "amorphous Nd₂O₃ on 3C-SiC", "family": "amorphous insulators on silicon, germanium and other cubic channels", "design": {"channel": "3C-SiC", "host": "Nd", "guest": null, "share": 0.4, "nitrogen": 0}, "what": "one periodic stack of partly crystallised Nd₂O₃ and 3C-SiC(001), with two interfaces", "formula": "Nd30C60O65Si70", "method": "A stack is periodic, with two abrupt interfaces on 3C-SiC(001), and has no native oxide, interlayer, hydrogen or fixed charge. Both of the channel's faces end in Si. The insulator has just enough extra anions to take the electrons of the faces' cut bonds. The insulator was melted and quenched between the faces by the learned potential PET-MAD, with every mass set to 25 u, under restraints that keep the channel whole, its back bonds free of anions, the anions apart and the film unpolarised. Then r²SCAN relaxed it for up to about eight steps at one k-point, with the channel's inner planes held, and lined up the two sides by the potentials at their atoms. The insulator's edges are medians over 6 cells of the glass alone, which PET-MAD quenched and r²SCAN relaxed. They are from PBE0 with 1/ε∞ of exact exchange, in one snapshot of PET-MAD's zero-point and 300 K vibrations. The channel's edges are HSE06's at r²SCAN's lattice, with the valence edge raised as spin–orbit coupling raises r²SCAN's. The code is our DFT code, but for the channel's lattice and spin–orbit shift and the glass's ε∞, which are VASP's.", "check_against_measurements": {"summary": "This method failed its check, against internal photoemission from one group on 12 channels and photoemission from seven groups on silicon. Between channels, a change in the insulator's conduction edge over the channel's valence edge was 0.68 eV off (root mean square), where 0.5 was allowed and predicting no change gives 0.70. A change of insulator was 0.69 eV off for electrons, against 0.64, and 0.87 for holes, against 0.92. Without silica, both were about twice as far off as predicting no change. Against internal photoemission, the conduction edges of insulators other than silica lay 0.5 eV too low on silicon, on average, and 0.5 eV too high on germanium. Barriers for holes were 0.7 eV too high on average, and Al₂O₃'s and HfO₂'s on silicon 0.9 to 2.3 eV too high. Nine of the alloy channels weren't compared, SiGe among them. The channel's gap, which the barrier for electrons subtracts, is unchecked, as are the density, the permittivity and the bonds.", "properties": {}}, "known_limit": "Where our DFT code holds a lanthanide's 4f shell in the core, it uses pslibrary's PAW files with an added f projector. That projector was set by agreement with VASP, so a repeat in VASP isn't wholly independent.", "caveats": ["The potential feels no long-range field, and it sets where the ions near the interface end up, and so the interface's dipole. Melting eight pairs again in r²SCAN moved their mean barriers by up to 0.7 eV, and the standard errors leave that out.", "A stack has a gap if r²SCAN gives it over 0.3 eV at its one k-point. The others are averaged in, and the mean is unsound if they are the majority.", "The learned potential treated Nd as La. DFT has Nd with its 4f shell in the core, so the edges leave out any 4f levels.", "By our own rule, a cell is partly crystallised if its cations' strongest Bragg peak is over half a perfect crystal's. Glassy ones have 0.15 to 0.4 of it, and some lie between.", "The hybrid's gaps of these glasses can miss those of real films by about 2 eV either way. Silica's is 9.9 eV against a measured 8.9 (Afanas'ev and Stesmans, 2000)."], "caution": "Some of these results are doubtful; see the notes after them.", "this_stack": {"electron_barrier_ev": 3.114, "hole_barrier_ev": -0.382, "r2scan_gap_at_one_k_point_ev": 1.442}, "mean_of_all_stacks": {"electron_barrier_ev": 2.502, "hole_barrier_ev": 0.229, "percent_with_a_gap": 100.0}, "partly_crystallised": true, "strongest_bragg_peak_of_the_cations": 0.795, "mean_atom_of_the_channel_faces": {"bonds_to_insulator_anions": 2.0, "bonds_to_insulator_cations": 0.0, "bonds_along_the_face": 0.0, "share_with_under_four_bonds": 0.0}, "largest_force_left_ev_angstrom": 0.067, "quench_ps": 13.8, "structure_from_learned_potential": {"lattice_angstrom": [[8.708, 4.354, 0.0], [-4.354, 8.708, 0.0], [0.0, 0.0, 32.066]], "sites_fractional": [["Si", 0.9886, 0.9957, 0.4021], ["Si", 0.2714, 0.0924, 0.4135], ["Si", 0.2045, 0.4009, 0.4055], ["Si", 0.4955, 0.4979, 0.4055], ["Si", 0.4275, 0.8077, 0.4145], ["Si", 0.7129, 0.9055, 0.4021], ["Si", 0.6319, 0.2064, 0.4081], ["Si", 0.9206, 0.3061, 0.4017], ["Si", 0.7827, 0.5955, 0.402], ["Si", 0.0701, 0.6884, 0.4113], ["C", 0.2511, 0.2454, 0.3754], ["C", 0.3495, 0.9497, 0.3795], ["C", 0.4493, 0.6548, 0.376], ["C", 0.5531, 0.3473, 0.3745], ["C", 0.6573, 0.0565, 0.3724], ["C", 0.747, 0.75, 0.3707], ["C", 0.8514, 0.4512, 0.3708], ["C", 0.9532, 0.1502, 0.3704], ["C", 0.046, 0.8416, 0.374], ["C", 0.1465, 0.5522, 0.3752], ["Si", 0.1045, 0.1996, 0.3382], ["Si", 0.2015, 0.8966, 0.3412], ["Si", 0.2985, 0.604, 0.3406], ["Si", 0.4015, 0.2962, 0.3402], ["Si", 0.4986, 0.0028, 0.341], ["Si", 0.5958, 0.7008, 0.3385], ["Si", 0.6995, 0.3989, 0.3381], ["Si", 0.8021, 0.1023, 0.3372], ["Si", 0.8996, 0.7977, 0.3378], ["Si", 0.0016, 0.502, 0.3381], ["C", 0.15, 0.05, 0.3055], ["C", 0.45, 0.15, 0.3055], ["C", 0.35, 0.45, 0.3055], ["C", 0.65, 0.55, 0.3055], ["C", 0.55, 0.85, 0.3055], ["C", 0.85, 0.95, 0.3055], ["C", 0.75, 0.25, 0.3055], ["C", 0.05, 0.35, 0.3055], ["C", 0.95, 0.65, 0.3055], ["C", 0.25, 0.75, 0.3055], ["Si", 0.0, 0.0, 0.2716], ["Si", 0.3, 0.1, 0.2716], ["Si", 0.2, 0.4, 0.2716], ["Si", 0.5, 0.5, 0.2716], ["Si", 0.4, 0.8, 0.2716], ["Si", 0.7, 0.9, 0.2716], ["Si", 0.6, 0.2, 0.2716], ["Si", 0.9, 0.3, 0.2716], ["Si", 0.8, 0.6, 0.2716], ["Si", 0.1, 0.7, 0.2716], ["C", 0.25, 0.25, 0.2376], ["C", 0.35, 0.95, 0.2376], ["C", 0.45, 0.65, 0.2376], ["C", 0.55, 0.35, 0.2376], ["C", 0.65, 0.05, 0.2376], ["C", 0.75, 0.75, 0.2376], ["C", 0.85, 0.45, 0.2376], ["C", 0.95, 0.15, 0.2376], ["C", 0.05, 0.85, 0.2376], ["C", 0.15, 0.55, 0.2376], ["Si", 0.1, 0.2, 0.2037], ["Si", 0.2, 0.9, 0.2037], ["Si", 0.3, 0.6, 0.2037], ["Si", 0.4, 0.3, 0.2037], ["Si", 0.5, 1.0, 0.2037], ["Si", 0.6, 0.7, 0.2037], ["Si", 0.7, 0.4, 0.2037], ["Si", 0.8, 0.1, 0.2037], ["Si", 0.9, 0.8, 0.2037], ["Si", 1.0, 0.5, 0.2037], ["C", 0.15, 0.05, 0.1697], ["C", 0.45, 0.15, 0.1697], ["C", 0.35, 0.45, 0.1697], ["C", 0.65, 0.55, 0.1697], ["C", 0.55, 0.85, 0.1697], ["C", 0.85, 0.95, 0.1697], ["C", 0.75, 0.25, 0.1697], ["C", 0.05, 0.35, 0.1697], ["C", 0.95, 0.65, 0.1697], ["C", 0.25, 0.75, 0.1697], ["Si", 0.0, 0.0, 0.1358], ["Si", 0.3, 0.1, 0.1358], ["Si", 0.2, 0.4, 0.1358], ["Si", 0.5, 0.5, 0.1358], ["Si", 0.4, 0.8, 0.1358], ["Si", 0.7, 0.9, 0.1358], ["Si", 0.6, 0.2, 0.1358], ["Si", 0.9, 0.3, 0.1358], ["Si", 0.8, 0.6, 0.1358], ["Si", 0.1, 0.7, 0.1358], ["C", 0.25, 0.25, 0.1018], ["C", 0.35, 0.95, 0.1018], ["C", 0.45, 0.65, 0.1018], ["C", 0.55, 0.35, 0.1018], ["C", 0.65, 0.05, 0.1018], ["C", 0.75, 0.75, 0.1018], ["C", 0.85, 0.45, 0.1018], ["C", 0.95, 0.15, 0.1018], ["C", 0.05, 0.85, 0.1018], ["C", 0.15, 0.55, 0.1018], ["Si", 0.1037, 0.202, 0.0669], ["Si", 0.1999, 0.9042, 0.0692], ["Si", 0.297, 0.6015, 0.0697], ["Si", 0.3955, 0.2993, 0.0662], ["Si", 0.5025, 0.0024, 0.0664], ["Si", 0.6021, 0.6992, 0.0698], ["Si", 0.6992, 0.3958, 0.069], ["Si", 0.796, 0.099, 0.067], ["Si", 0.8987, 0.8008, 0.0695], ["Si", 0.0017, 0.4989, 0.0689], ["C", 0.1535, 0.0506, 0.0322], ["C", 0.4472, 0.1507, 0.0284], ["C", 0.3404, 0.457, 0.0337], ["C", 0.6499, 0.547, 0.0369], ["C", 0.5578, 0.846, 0.0342], ["C", 0.8491, 0.9461, 0.0332], ["C", 0.7441, 0.2495, 0.0315], ["C", 0.0531, 0.3534, 0.0317], ["C", 0.9494, 0.6509, 0.0365], ["C", 0.2485, 0.7528, 0.0366], ["Si", 0.9983, 0.005, 0.0021], ["Si", 0.3052, 0.0714, 0.9938], ["Si", 0.1905, 0.4341, 0.9959], ["Si", 0.4943, 0.5126, 0.0055], ["Si", 0.4041, 0.7904, 0.0058], ["Si", 0.7125, 0.8699, 0.9983], ["Si", 0.5876, 0.2287, 0.9939], ["Si", 0.9005, 0.2962, 0.0015], ["Si", 0.8049, 0.5814, 0.0054], ["Si", 0.0929, 0.72, 0.005], ["O", 0.109, 0.7073, 0.8657], ["O", 0.9146, 0.2808, 0.5243], ["O", 0.7135, 0.8848, 0.524], ["Nd", 0.8108, 0.0887, 0.7482], ["O", 0.6025, 0.1728, 0.9479], ["O", 0.6898, 0.8945, 0.8706], ["O", 0.6619, 0.2377, 0.7084], ["Nd", 0.4203, 0.6085, 0.6578], ["O", 0.059, 0.3505, 0.4308], ["Nd", 0.5605, 0.0294, 0.6647], ["O", 0.1135, 0.0427, 0.4319], ["O", 0.9212, 0.273, 0.6133], ["O", 0.2172, 0.3877, 0.5419], ["Nd", 0.7363, 0.3849, 0.6475], ["O", 0.8576, 0.2879, 0.7927], ["O", 0.1045, 0.6916, 0.5482], ["O", 0.6326, 0.5805, 0.6949], ["O", 0.5691, 0.1796, 0.4524], ["O", 0.4366, 0.8245, 0.6896], ["O", 0.589, 0.1995, 0.8611], ["O", 0.452, 0.6528, 0.9783], ["Nd", 0.7901, 0.462, 0.7468], ["O", 0.5452, 0.4902, 0.6105], ["O", 0.9116, 0.6428, 0.4306], ["O", 0.6922, 0.9346, 0.954], ["O", 0.8996, 0.3157, 0.8815], ["O", 0.3795, 0.7852, 0.4617], ["O", 0.6177, 0.1929, 0.5346], ["Nd", 0.599, 0.7618, 0.7471], ["O", 0.3246, 0.0842, 0.5499], ["O", 0.5343, 0.3849, 0.9764], ["Nd", 0.0857, 0.2305, 0.8211], ["O", 0.3207, 0.1129, 0.6796], ["O", 0.048, 0.86, 0.9762], ["Nd", 0.6457, 0.6839, 0.5678], ["Nd", 0.4931, 0.9909, 0.827], ["O", 0.1325, 0.7099, 0.4564], ["Nd", 0.8782, 0.7998, 0.833], ["O", 0.731, 0.9136, 0.7029], ["O", 0.3166, 0.4253, 0.6836], ["O", 0.4338, 0.0734, 0.7606], ["Nd", 0.5053, 0.0041, 0.5018], ["O", 0.9885, 0.0076, 0.8631], ["O", 0.3966, 0.8116, 0.8766], ["O", 0.8019, 0.6136, 0.8774], ["Nd", 0.6933, 0.4094, 0.8455], ["O", 0.9449, 0.1481, 0.9757], ["O", 0.786, 0.263, 0.4283], ["O", 0.6443, 0.5436, 0.43], ["O", 0.8179, 0.6694, 0.7758], ["Nd", 0.4438, 0.3039, 0.5731], ["O", 0.2633, 0.1221, 0.9484], ["Nd", 0.0235, 0.5027, 0.9019], ["O", 0.0232, 0.9858, 0.5426], ["O", 0.617, 0.1932, 0.6173], ["Nd", 0.1206, 0.2835, 0.6929], ["O", 0.3906, 0.7866, 0.7856], ["O", 0.3231, 0.1255, 0.4595], ["O", 0.5174, 0.4867, 0.5242], ["O", 0.4002, 0.7517, 0.5677], ["O", 0.2846, 0.1055, 0.8569], ["Nd", 0.8725, 0.7688, 0.6594], ["O", 0.2136, 0.376, 0.9504], ["O", 0.8551, 0.4444, 0.9766], ["Nd", 0.9899, 0.4665, 0.5693], ["Nd", 0.3061, 0.6095, 0.5115], ["O", 0.7313, 0.8896, 0.6152], ["Nd", 0.3818, 0.2857, 0.9009], ["Nd", 0.4353, 0.3042, 0.7415], ["Nd", 0.2002, 0.8839, 0.5862], ["Nd", 0.6032, 0.7232, 0.9088], ["O", 0.1978, 0.4064, 0.8599], ["O", 0.0992, 0.8277, 0.6477], ["O", 0.9383, 0.4329, 0.6937], ["Nd", 0.7093, 0.3737, 0.4964], ["O", 0.758, 0.712, 0.9777], ["O", 0.349, 0.4525, 0.4316], ["O", 0.3582, 0.9157, 0.9762], ["O", 0.8517, 0.9481, 0.4299], ["O", 0.0447, 0.0737, 0.7343], ["Nd", 0.8055, 0.0928, 0.5731], ["Nd", 0.778, 0.0978, 0.9008], ["O", 0.706, 0.9354, 0.79], ["O", 0.1322, 0.5896, 0.9761], ["Nd", 0.1908, 0.9296, 0.8965], ["O", 0.2011, 0.3124, 0.7618], ["Nd", 0.2594, 0.9486, 0.7252], ["O", 0.5597, 0.4603, 0.7844], ["O", 0.5825, 0.8675, 0.4305], ["Nd", 0.3244, 0.6197, 0.8353], ["O", 0.8311, 0.5923, 0.6126], ["Nd", 0.9341, 0.7869, 0.5039], ["O", 0.8226, 0.5802, 0.5242], ["O", 0.4949, 0.5132, 0.8794], ["Nd", 0.1373, 0.1769, 0.5102]]}, "structure_after_r2scan": {"lattice_angstrom": [[8.708, 4.354, 0.0], [-4.354, 8.708, 0.0], [0.0, 0.0, 32.066]], "sites_fractional": [["Si", 0.9878, 0.9956, 0.4025], ["Si", 0.2721, 0.0925, 0.415], ["Si", 0.2034, 0.4008, 0.4055], ["Si", 0.4949, 0.4979, 0.4053], ["Si", 0.4264, 0.8066, 0.4139], ["Si", 0.7107, 0.9049, 0.4027], ["Si", 0.628, 0.2039, 0.4086], ["Si", 0.9178, 0.3056, 0.4025], ["Si", 0.7819, 0.5949, 0.4025], ["Si", 0.0693, 0.6899, 0.4118], ["C", 0.2511, 0.2451, 0.3755], ["C", 0.3493, 0.9503, 0.3793], ["C", 0.4497, 0.6541, 0.3752], ["C", 0.5523, 0.3466, 0.3743], ["C", 0.6569, 0.0555, 0.3721], ["C", 0.7463, 0.7495, 0.3708], ["C", 0.8509, 0.4509, 0.3709], ["C", 0.9516, 0.1503, 0.3706], ["C", 0.0451, 0.8422, 0.3738], ["C", 0.1459, 0.5529, 0.3751], ["Si", 0.104, 0.1991, 0.339], ["Si", 0.2011, 0.8971, 0.3418], ["Si", 0.2982, 0.6039, 0.3409], ["Si", 0.4009, 0.2959, 0.3407], ["Si", 0.4983, 0.0025, 0.3415], ["Si", 0.5959, 0.7007, 0.3387], ["Si", 0.6992, 0.3984, 0.3387], ["Si", 0.8015, 0.1023, 0.3376], ["Si", 0.8991, 0.7973, 0.3384], ["Si", 0.001, 0.5022, 0.3387], ["C", 0.15, 0.05, 0.3055], ["C", 0.45, 0.15, 0.3055], ["C", 0.35, 0.45, 0.3055], ["C", 0.65, 0.55, 0.3055], ["C", 0.55, 0.85, 0.3055], ["C", 0.85, 0.95, 0.3055], ["C", 0.75, 0.25, 0.3055], ["C", 0.05, 0.35, 0.3055], ["C", 0.95, 0.65, 0.3055], ["C", 0.25, 0.75, 0.3055], ["Si", 0.0, 0.0, 0.2716], ["Si", 0.3, 0.1, 0.2716], ["Si", 0.2, 0.4, 0.2716], ["Si", 0.5, 0.5, 0.2716], ["Si", 0.4, 0.8, 0.2716], ["Si", 0.7, 0.9, 0.2716], ["Si", 0.6, 0.2, 0.2716], ["Si", 0.9, 0.3, 0.2716], ["Si", 0.8, 0.6, 0.2716], ["Si", 0.1, 0.7, 0.2716], ["C", 0.25, 0.25, 0.2376], ["C", 0.35, 0.95, 0.2376], ["C", 0.45, 0.65, 0.2376], ["C", 0.55, 0.35, 0.2376], ["C", 0.65, 0.05, 0.2376], ["C", 0.75, 0.75, 0.2376], ["C", 0.85, 0.45, 0.2376], ["C", 0.95, 0.15, 0.2376], ["C", 0.05, 0.85, 0.2376], ["C", 0.15, 0.55, 0.2376], ["Si", 0.1, 0.2, 0.2037], ["Si", 0.2, 0.9, 0.2037], ["Si", 0.3, 0.6, 0.2037], ["Si", 0.4, 0.3, 0.2037], ["Si", 0.5, 1.0, 0.2037], ["Si", 0.6, 0.7, 0.2037], ["Si", 0.7, 0.4, 0.2037], ["Si", 0.8, 0.1, 0.2037], ["Si", 0.9, 0.8, 0.2037], ["Si", 1.0, 0.5, 0.2037], ["C", 0.15, 0.05, 0.1697], ["C", 0.45, 0.15, 0.1697], ["C", 0.35, 0.45, 0.1697], ["C", 0.65, 0.55, 0.1697], ["C", 0.55, 0.85, 0.1697], ["C", 0.85, 0.95, 0.1697], ["C", 0.75, 0.25, 0.1697], ["C", 0.05, 0.35, 0.1697], ["C", 0.95, 0.65, 0.1697], ["C", 0.25, 0.75, 0.1697], ["Si", 0.0, 0.0, 0.1358], ["Si", 0.3, 0.1, 0.1358], ["Si", 0.2, 0.4, 0.1358], ["Si", 0.5, 0.5, 0.1358], ["Si", 0.4, 0.8, 0.1358], ["Si", 0.7, 0.9, 0.1358], ["Si", 0.6, 0.2, 0.1358], ["Si", 0.9, 0.3, 0.1358], ["Si", 0.8, 0.6, 0.1358], ["Si", 0.1, 0.7, 0.1358], ["C", 0.25, 0.25, 0.1018], ["C", 0.35, 0.95, 0.1018], ["C", 0.45, 0.65, 0.1018], ["C", 0.55, 0.35, 0.1018], ["C", 0.65, 0.05, 0.1018], ["C", 0.75, 0.75, 0.1018], ["C", 0.85, 0.45, 0.1018], ["C", 0.95, 0.15, 0.1018], ["C", 0.05, 0.85, 0.1018], ["C", 0.15, 0.55, 0.1018], ["Si", 0.104, 0.202, 0.0663], ["Si", 0.2009, 0.9034, 0.0685], ["Si", 0.2971, 0.6005, 0.0693], ["Si", 0.3969, 0.2984, 0.0655], ["Si", 0.503, 0.0008, 0.066], ["Si", 0.6021, 0.6982, 0.0692], ["Si", 0.7, 0.3973, 0.0692], ["Si", 0.7968, 0.0995, 0.067], ["Si", 0.8978, 0.8013, 0.0688], ["Si", 0.002, 0.4989, 0.0683], ["C", 0.1556, 0.0507, 0.0322], ["C", 0.4526, 0.1486, 0.0281], ["C", 0.3412, 0.4562, 0.0336], ["C", 0.6499, 0.546, 0.0362], ["C", 0.5559, 0.8439, 0.0345], ["C", 0.8469, 0.947, 0.0324], ["C", 0.7485, 0.2527, 0.0342], ["C", 0.0532, 0.3533, 0.0316], ["C", 0.9495, 0.6513, 0.0364], ["C", 0.2487, 0.7508, 0.0364], ["Si", 0.9998, 0.0043, 0.0022], ["Si", 0.3093, 0.0725, 0.9933], ["Si", 0.1912, 0.4321, 0.9953], ["Si", 0.4945, 0.5083, 0.0043], ["Si", 0.4041, 0.788, 0.0048], ["Si", 0.7057, 0.8714, 0.9971], ["Si", 0.6013, 0.229, 0.9955], ["Si", 0.8994, 0.2955, 0.0011], ["Si", 0.8058, 0.5826, 0.0048], ["Si", 0.0932, 0.7185, 0.0044], ["O", 0.1272, 0.7065, 0.8673], ["O", 0.9079, 0.2856, 0.5166], ["O", 0.7028, 0.8788, 0.5239], ["Nd", 0.8341, 0.0985, 0.7487], ["O", 0.6714, 0.1853, 0.954], ["O", 0.7113, 0.886, 0.8727], ["O", 0.6694, 0.238, 0.7096], ["Nd", 0.4517, 0.606, 0.6712], ["O", 0.0584, 0.35, 0.4301], ["Nd", 0.5675, 0.0424, 0.6694], ["O", 0.113, 0.0433, 0.4315], ["O", 0.892, 0.2804, 0.6029], ["O", 0.2057, 0.3894, 0.5404], ["Nd", 0.7429, 0.3799, 0.647], ["O", 0.8728, 0.2926, 0.7947], ["O", 0.0931, 0.6891, 0.545], ["O", 0.6707, 0.5955, 0.6981], ["O", 0.5634, 0.1733, 0.452], ["O", 0.4491, 0.8327, 0.6958], ["O", 0.6063, 0.1947, 0.8666], ["O", 0.4546, 0.6504, 0.9775], ["Nd", 0.806, 0.4643, 0.7477], ["O", 0.5264, 0.503, 0.613], ["O", 0.9106, 0.6435, 0.4305], ["O", 0.6644, 0.93, 0.9535], ["O", 0.9182, 0.3057, 0.8822], ["O", 0.3746, 0.7778, 0.4596], ["O", 0.6029, 0.1865, 0.5343], ["Nd", 0.6358, 0.7825, 0.7509], ["O", 0.3089, 0.088, 0.552], ["O", 0.5304, 0.3757, 0.9764], ["Nd", 0.0925, 0.2181, 0.8242], ["O", 0.3411, 0.1263, 0.6939], ["O", 0.0496, 0.8599, 0.9764], ["Nd", 0.6291, 0.6696, 0.564], ["Nd", 0.5205, 0.9858, 0.8338], ["O", 0.1285, 0.7127, 0.457], ["Nd", 0.8964, 0.796, 0.8364], ["O", 0.7483, 0.9266, 0.7042], ["O", 0.3411, 0.4344, 0.6999], ["O", 0.475, 0.0663, 0.7685], ["Nd", 0.4857, 0.9876, 0.5071], ["O", 0.0066, 0.002, 0.867], ["O", 0.4155, 0.808, 0.8804], ["O", 0.8197, 0.6054, 0.8796], ["Nd", 0.7137, 0.4017, 0.8479], ["O", 0.9501, 0.1476, 0.9766], ["O", 0.781, 0.2641, 0.4282], ["O", 0.6432, 0.5415, 0.4299], ["O", 0.8361, 0.6699, 0.7789], ["Nd", 0.44, 0.3091, 0.5729], ["O", 0.2777, 0.1256, 0.9476], ["Nd", 0.0393, 0.4974, 0.9012], ["O", 0.0092, 0.9858, 0.5384], ["O", 0.6041, 0.2024, 0.6184], ["Nd", 0.1538, 0.2824, 0.7092], ["O", 0.422, 0.7858, 0.7905], ["O", 0.3186, 0.1237, 0.4616], ["O", 0.5093, 0.4852, 0.5252], ["O", 0.397, 0.7804, 0.5503], ["O", 0.3041, 0.0996, 0.8582], ["Nd", 0.8523, 0.7785, 0.6531], ["O", 0.2174, 0.3746, 0.9502], ["O", 0.8563, 0.4451, 0.977], ["Nd", 0.972, 0.466, 0.5631], ["Nd", 0.2945, 0.6123, 0.51], ["O", 0.7046, 0.9046, 0.6154], ["Nd", 0.384, 0.2901, 0.8982], ["Nd", 0.4627, 0.2973, 0.749], ["Nd", 0.181, 0.8845, 0.5794], ["Nd", 0.6197, 0.7144, 0.9091], ["O", 0.2129, 0.4061, 0.862], ["O", 0.0636, 0.8492, 0.6376], ["O", 0.94, 0.3757, 0.6963], ["Nd", 0.6969, 0.3618, 0.4955], ["O", 0.7599, 0.7145, 0.9772], ["O", 0.3478, 0.4537, 0.4308], ["O", 0.354, 0.9138, 0.9763], ["O", 0.8509, 0.9463, 0.4299], ["O", 0.075, 0.0791, 0.7523], ["Nd", 0.7846, 0.0898, 0.5719], ["Nd", 0.7974, 0.0935, 0.9008], ["O", 0.7433, 0.9462, 0.794], ["O", 0.1312, 0.5871, 0.9757], ["Nd", 0.2111, 0.929, 0.8973], ["O", 0.2331, 0.3137, 0.7743], ["Nd", 0.2976, 0.9539, 0.7393], ["O", 0.5965, 0.4462, 0.7867], ["O", 0.5799, 0.8657, 0.4303], ["Nd", 0.3414, 0.6237, 0.8391], ["O", 0.818, 0.5886, 0.6095], ["Nd", 0.9185, 0.7852, 0.5036], ["O", 0.8053, 0.5769, 0.5205], ["O", 0.508, 0.5096, 0.8799], ["Nd", 0.1305, 0.1806, 0.511]]}, "definitions": "The barrier for holes is the channel's valence edge less the insulator's, and that for electrons is the insulator's conduction edge less the channel's. By our own rule, the glass's valence edge passes over one filled level for every 20 anions, which in oxides usually puts it 0.2 to 0.7 eV under the highest, and with nitrogen can put it further. Its conduction edge passes over up to as many empty levels that are spread over fewer than ten atoms.", "notes_on_the_results": {"caveats": ["Half or more of this design's stacks partly crystallised, so its mean barriers aren't those of a wholly amorphous insulator."]}, "run_times": ["r²SCAN and HSE06 on the channel's crystal in our DFT code (8 atoms): 9 s on 16 vCPUs (AMD EPYC).", "melt, quench and vibrations of the glass with PET-MAD, 6 runs (95 atoms): 1,860 to 2,078 s each on 4 vCPUs (AMD EPYC).", "r²SCAN relaxation of the glass in our DFT code, 6 runs (95 atoms): 143 to 691 s each on 16 vCPUs (AMD EPYC, Intel Xeon).", "levels of the glass in our DFT code, once with HSE06 and twice with dielectric-dependent PBE0, 6 runs (95 atoms): 255 to 420 s each on 16 vCPUs (AMD EPYC, Intel Xeon).", "melt and quench of the insulator on the channel with PET-MAD, 10 runs (225 atoms): 916 to 1,256 s each on 16 vCPUs (AMD EPYC).", "r²SCAN relaxation of the stack in our DFT code, 10 runs (225 atoms): 116 to 442 s each on 16 vCPUs (AMD EPYC, Intel Xeon)."]}